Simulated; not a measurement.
{"material": "amorphous Si₇₂Y₂₈ oxynitride with 60% N", "nominal_atomic_percent": {"N": 35.32, "O": 23.54, "Si": 29.62, "Y": 11.52}, "how_its_cells_were_made": "The learned potential PET-MAD-S 1.6 cooled 6 melts of about 101 atoms (starting temperature 3700 to 4100 K) at 81 to 91 K/ps, with its pressure corrected to DFT's, to 45% of their starting temperature, and then to 300 K in a few ps. VASP, in r²SCAN+rVV10 without spin, then relaxed each glass's atoms and volume at 0 K. Springs kept the hot anions from pairing. So fast a quench leaves more disorder than a real glass has, and the composition may really crystallise or unmix.", "cell": "Number 2 of 6. One cell's values scatter about the glass's.", "atoms_in_the_cell": {"N": 36, "O": 24, "Si": 30, "Y": 12}, "structure": {"method": "A learned potential's quench, last relaxed in r²SCAN+rVV10 by our DFT code.", "cubic_cell_side_angstrom": 10.904, "positions_angstrom": {"N": [[4.51, 1.03, 10.68], [6.55, 9.51, 1.69], [5.34, 6.93, 1.88], [4.65, 9.16, 3.55], [7.78, 8.27, 6.75], [10.37, 8.44, 4.7], [10.66, 2.69, 5.55], [9.86, 1.71, 0.38], [3.47, 0.78, 2.55], [7.84, 9.39, 4.33], [2.14, 7.35, 4.55], [0.74, 1.47, 3.2], [2.41, 2.76, 0.76], [6.28, 4.38, 8.1], [2.52, 2.68, 5.15], [0.58, 6.2, 8.49], [6.18, 9.71, 9.66], [8.3, 3.65, 6.77], [7.91, 6.72, 3.85], [4.22, 0.57, 5.25], [6.2, 0.59, 3.63], [4.33, 6.9, 9.85], [3.9, 5.27, 4.07], [8.74, 3.47, 9.37], [4.18, 9.12, 0.58], [1.85, 0.09, 0.83], [8.28, 10.45, 10.65], [3.94, 5.04, 1.24], [1.41, 0.28, 6.35], [2.58, 5.19, 6.31], [6.42, 4.58, 2.81], [9.02, 8.19, 2.06], [4.54, 7.14, 6.51], [0.85, 7.69, 2.28], [8.65, 3.93, 4.02], [1.67, 8.22, 10.35]], "O": [[4.7, 3.72, 6.31], [8.45, 10.39, 8.04], [0.96, 4.12, 3.39], [10.24, 5.26, 6.0], [1.45, 9.91, 3.57], [6.6, 5.16, 5.47], [3.0, 1.53, 7.72], [1.04, 10.69, 9.15], [3.66, 4.04, 9.65], [7.27, 2.57, 0.65], [6.44, 10.62, 6.34], [7.45, 7.68, 10.63], [8.4, 6.09, 8.29], [3.59, 9.62, 9.2], [6.29, 5.25, 10.78], [0.46, 2.14, 8.28], [9.28, 4.23, 1.06], [10.35, 7.02, 0.06], [1.56, 5.33, 0.13], [8.92, 0.32, 5.91], [10.61, 9.75, 0.58], [8.65, 0.25, 2.34], [6.53, 2.34, 5.57], [7.01, 1.41, 8.83]], "Si": [[5.05, 8.66, 1.99], [1.46, 0.87, 7.97], [7.19, 9.21, 0.16], [7.47, 5.14, 4.08], [8.9, 8.12, 3.77], [5.89, 0.87, 5.36], [0.97, 8.3, 3.86], [7.42, 10.82, 9.21], [1.81, 0.27, 2.57], [2.89, 4.22, 0.15], [5.0, 6.13, 0.31], [0.81, 6.66, 10.06], [10.47, 8.1, 1.31], [9.45, 3.88, 5.48], [2.86, 1.19, 6.06], [3.46, 4.1, 5.32], [7.32, 10.28, 3.0], [3.24, 6.63, 5.55], [0.98, 2.76, 4.36], [7.95, 9.93, 6.33], [4.93, 5.35, 2.68], [4.48, 10.85, 3.62], [1.19, 9.93, 10.59], [6.43, 3.81, 6.44], [9.37, 0.19, 0.8], [3.21, 1.25, 0.84], [3.39, 8.29, 10.19], [8.02, 4.5, 8.28], [8.76, 3.01, 0.06], [4.66, 10.31, 10.27]], "Y": [[0.83, 4.27, 7.38], [5.8, 2.93, 9.93], [0.34, 3.05, 1.49], [7.97, 6.15, 1.32], [7.37, 2.53, 2.84], [6.14, 7.83, 5.06], [10.7, 0.05, 4.84], [6.65, 7.45, 8.52], [4.15, 5.39, 7.98], [9.2, 1.75, 7.74], [9.89, 7.14, 6.95], [2.03, 5.9, 2.72]]}}, "density": {"method": "The volume that VASP's r²SCAN+rVV10 gave after the learned potential's quench.", "known_error": "It was 4% from the measured density (root mean square) in 45 oxide glasses and dense films.", "g_per_cm3": 3.58}, "thermal_conductivity": {"method": "Calculated by the harmonic theory of Allen and Feldman, in r²SCAN+rVV10 without spin, by our plane-wave PAW DFT code. That relaxed the cell's atoms again at its volume, to 0.003 eV/Å, and found its force constants by perturbation theory, at 500 eV and Γ. They were interpolated to 4×4×4 wavevectors, with the long-ranged forces of the Born charges. A mode's diffusivity sums its couplings to the others by the heat flux, and we gave that sum's delta function a Gaussian's standard deviation of 1.5 meV, which is four spacings of the lower half of the modes. The modes have Bose–Einstein statistics, and the structure is frozen at every temperature. Anharmonicity, the long free paths of sound waves, any electrons' heat and a film's interfaces are left out.", "known_error": "It usually reads low, and it failed its check on films. For about 55 bulk oxide glasses at room temperature, it gave a median 0.8 of the measured value, and 0.65 to 1.1 for eight in ten. About a quarter of those were measured as diffusivities, which we multiplied by our own heat capacities. For 19 oxide and nitride films the median was 0.8 too, but that range was 0.5 to 1.6, and it predicted the changes between one laboratory's films no better than assuming none. In–Zn and In–Ga–Zn oxides read 0.45 to 0.75, and no oxide of Hf or Zr could be checked. Other temperatures are nearly unchecked, and the cold values can be much lower still, as Si₃N₄'s was at 100 K.", "at_300_k_w_per_m_k": 0.869, "along_x_y_and_z_at_300_k_w_per_m_k": [0.876, 0.886, 0.844], "by_temperature_w_per_m_k": {"100 K": 0.378, "150 K": 0.556, "200 K": 0.691, "250 K": 0.792, "300 K": 0.869, "400 K": 0.973, "500 K": 1.04, "600 K": 1.08}}, "dielectric_response": {"method": "Perturbation theory in r²SCAN+rVV10 by our DFT code, on a shifted 2×2×2 mesh, with the ions' part from the harmonic modes at Γ. One soft mode can dominate that part in a cell.", "known_error": "These weren't themselves checked against measurements. In 356 oxide cells both constants were a median 2% above those of a method in VASP, whose static constant erred by about 25% against measured oxides. That one was 1.6 to 1.8 times too high for five of nine films with much La or Zr, and only 0.4 to 0.6 of the four highest measured constants, those of Nb₂O₅, SrTa₂O₆, LaLuO₃ and a bismuth borate.", "electronic_dielectric_constant": 3.81, "static_dielectric_constant": 10.4, "mean_born_charges_e": {"N": -2.47, "O": -2.1, "Si": 3.19, "Y": 3.62}}, "run_times": ["r²SCAN+rVV10 relaxation, perturbation theory with a field and Allen–Feldman sums in our DFT code (102 atoms): 384 s on 16 vCPUs (AMD EPYC)."]}